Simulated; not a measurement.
{"formula": "U4Tc7Ge6", "space_group": "Im-3m", "property": "magnetic ground state among collinear orders", "method": {"name": "r²SCAN", "program": "dft", "known_error": "On compounds of Ce, Yb and the actinides in our tests, it told rightly whether a magnet has a net moment or is an antiferromagnet in 29 of 41, and gave moments to 30 of 43 that have no magnetic order. Its competing phases and elements may have used any of our builds. Put on one zero, their energies agreed within 0.13 meV per atom in nine of ten, but about one magnetic run in fifty ended in another state."}, "notes": ["The moments are spins alone, and a site's is that within a sphere whose radius is about 0.4 of its atom's shortest bond.", "A label such as Tc1 counts that element's sites, in the structure's order.", "The values with spin–orbit coupling rest on a further run, with no atom moved and the spins started along c. All the others leave it out. A small change in an actinide's spin doesn't show that the coupling matters little.", "The polarisation is averaged over about 0.1 eV.", "A partly filled 5f shell has several states in r²SCAN, and a calculation can end in one that is up to 0.1 eV per atom above the lowest, with another gap and another ranking of the magnetic orders. In our tests, r²SCAN's volumes for metals with moments on uranium ran from 4% too small to 7% too large.", "The moments on uranium are the spins alone, without the orbital moment, which opposes the spin and is usually as large or larger. The real moments on uranium, and their order, may be quite different, and in many such metals they vanish.", "DFT can miss strong correlation in the 5f bands of uranium, so the real states at the Fermi level may be quite different.", "r²SCAN can give a metal moments that are too large, or that the real one lacks, and can choose the wrong order."], "caution": "Some of these results are doubtful; see the notes after them.", "structure": {"cell": {"a": 8.32}, "sites": [["U", "8c", 0.25, 0.25, 0.25], ["Tc", "2a", 0, 0, 0], ["Tc", "12d", 0.25, 0, 0.5], ["Ge", "12e", 0.3097, 0, 0]], "relaxed_in": "r²SCAN", "starting_structure": "a calculated one from the Materials Project"}, "values": {"magnetic_order": "ferromagnetic", "kind_of_order_is_decided_in_this_method": true, "net_moment_μB_per_formula_unit": 2.66, "magnetisation_T": 0.11, "site_moments_μB": {"U": 1.18, "Tc1": -0.4, "Tc2": -0.34}, "spin_polarisation_at_fermi_level_percent": 31, "with_spin_orbit": {"sizes_of_spin_moments_μB": {"U": 0.79, "Tc": 0.22}, "net_spin_moment_μB_per_formula_unit": 1.93}, "without_it_on_the_same_k_points": {"sizes_of_spin_moments_μB": {"U": 1.17, "Tc": 0.34}, "net_spin_moment_μB_per_formula_unit": 2.71}, "list_of_orders": [{"order": "parallel spins", "energy_meV_per_magnetic_atom": 0}, {"order": "spins opposed in 3/4 of the Tc1–U pairs at 3.60 Å and 1/3 of the U–U pairs at 4.16 Å (0.2 μB on Tc)", "energy_meV_per_magnetic_atom": 16.6}, {"order": "spins opposed in 1/3 of the U–U pairs at 4.16 Å (no moment on Tc)", "energy_meV_per_magnetic_atom": 27}]}, "ground_state": {"method": "r²SCAN", "program": "dft", "energy_above_hull_meV_per_atom": 0}, "notes_on_the_results": {"notes": ["By their coarse meshes of k-points, the list's energies can be several meV off.", "The opposed moments on Tc are too small to count in the order's name, and over 0.5 μB they would make it ferrimagnetic.", "This is the lowest state found from eight collinear starts. The list's distances and energies, per U, are from rougher runs with fewer k-points, on the structure relaxed from parallel spins. With the two compared states relaxed and with the full k-points, the best other state lies 18.3 meV per U higher. The list leaves out further states, from +51 up.", "Spin–orbit coupling takes the ground state's density of states at the Fermi level from 0.50 to 0.66 per eV per atom. So large a change may come from a sharp peak, and is then unreliable."]}}